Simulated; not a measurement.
{"material": "amorphous Hf₄₁Ti₃₅Y₂₄ oxide", "family": "amorphous high-κ oxides", "design": {"base": "Hf", "second": "Ti", "second_percent": 35, "third": "Y", "third_percent": 24, "fourth": null, "fourth_percent": 0, "nitrogen": 0}, "nominal_atomic_percent": {"Hf": 14.24, "O": 65.28, "Ti": 12.15, "Y": 8.33}, "method": "One cell of this glass, which learned potentials quenched from the melt and DFT then relaxed. One cell's values scatter about the glass's. Springs kept the hot anions from pairing. So fast a quench leaves more disorder than a real glass has, and the composition may really crystallise or unmix. VASP then calculated the cells in r²SCAN+rVV10 at one k-point, without spin. A cell counts as relaxed if no force is over 0.15 eV/Å. A learned potential proposes how the ions follow a strain or a field, and directions in which it slides are pinned. That can leave one cell's modulus a fifth too high. The moduli are Voigt's averages, an upper bound. Neighbours are counted within 1.32 times the cation's usual distance to its three nearest anions, and their means are over the cations. The mean bond length averages each kind of bond's median. The formation energy is from the elements' crystals and molecules, whose runs had their own cutoff and k-meshes, with no correction. The electrons' responses are plain r²SCAN's. The spectrum is of independent electrons on a finer mesh, with the empty bands raised by HSE06's shift. Tauc's line is fitted where α is 30,000 to 200,000 per cm, and no gap is given where it ends well below the cells' lowest transitions. The index is at 633 nm, from ε∞ in a finite field, with that spectrum's dispersion.", "check_against_measurements": {"summary": "Against measurements on dense films and bulk glasses of oxides and oxynitrides, this method's mean error, and its root-mean-square error in a change, were: density 1% low and 5% (45 cases); Young's modulus 18% low and 21% (29 cases); index 1% high and 3% (34 cases); dielectric constant κ 3% low and 37% (76 cases); Tauc gap 13% low and 23% (31 cases, and 1 with no value). Over amorphous materials of all sorts, they were 1% high and 2% for 50 bond lengths, and 1% high and 13% for 53 coordination numbers. No formation energy or thermal conductivity was compared.", "properties": {"density": {"bar": "met", "least_change_taken_as_resolved": "12%"}, "Young's modulus": {"bar": "missed, with an error in a change of 21% (23% among films), against a bar of 11% and 64% for predicting no change", "least_change_taken_as_resolved": "26%"}, "refractive index": {"bar": "missed, with an error in a change of 4.1% among films, against a bar of 3.5% and 19% for predicting no change", "least_change_taken_as_resolved": "7%"}, "dielectric constant κ": {"bar": "missed, with an error in a change of 37% (45% among films), against a bar of 15% and 90% for predicting no change", "least_change_taken_as_resolved": "57%"}, "Tauc gap": {"bar": "missed, with an error in a change of 23%, against a bar of 9% and 39% for predicting no change", "least_change_taken_as_resolved": "26%"}, "mean bond length": {"bar": "missed, with an error in a change of 2.7% among films, against a bar of 2% and 22% for predicting no change", "least_change_taken_as_resolved": "4%"}, "mean coordination number": {"bar": "missed, with an error in a change of 13% (15% among films), against a bar of 10% and 69% for predicting no change", "least_change_taken_as_resolved": "17%"}}}, "atoms_in_the_cell": {"Hf": 14, "O": 64, "Ti": 12, "Y": 8}, "density_g_per_cm3": 6.335, "youngs_modulus_gpa": 128.905, "mean_coordination": 6.118, "mean_bond_length_angstrom": 2.103, "formation_energy_ev_per_atom": -3.601, "static_dielectric_constant": 19.92, "refractive_index": 2.118, "tauc_gap_ev": 4.245, "bulk_modulus_gpa": 113.04, "shear_modulus_gpa": 49.203, "electronic_dielectric_constant": 4.315, "hse06_gap_between_levels_at_gamma_ev": 4.412, "failures": [], "structure_from_the_learned_potential": {"cubic_cell_side_angstrom": 10.804, "positions_angstrom": {"Hf": [[1.43, 3.328, 6.205], [5.688, 0.676, 0.88], [0.703, 5.781, 8.809], [3.681, 5.533, 7.639], [9.019, 5.61, 6.687], [7.258, 2.264, 5.338], [8.788, 4.593, 10.234], [8.603, 3.107, 2.246], [8.752, 6.953, 3.148], [5.657, 4.168, 1.749], [9.629, 2.19, 8.292], [6.608, 7.181, 8.368], [0.121, 1.133, 3.576], [6.012, 5.409, 4.975]], "O": [[4.642, 4.891, 3.514], [6.981, 0.181, 4.928], [7.552, 4.448, 1.012], [6.009, 8.915, 7.407], [9.851, 9.283, 0.313], [4.002, 0.328, 6.07], [10.529, 5.504, 10.584], [8.946, 0.626, 9.322], [0.325, 1.722, 6.891], [7.488, 1.396, 1.67], [1.366, 1.063, 1.9], [0.679, 1.62, 9.389], [5.1, 6.313, 1.357], [9.21, 7.153, 5.14], [8.501, 1.648, 6.797], [2.703, 2.206, 7.531], [8.558, 7.097, 1.101], [8.799, 1.733, 4.011], [0.689, 9.858, 7.905], [10.777, 6.651, 2.925], [5.883, 1.234, 9.747], [4.822, 2.238, 1.81], [6.767, 9.554, 0.788], [5.9, 10.63, 2.795], [1.944, 4.951, 3.446], [4.661, 6.371, 6.127], [10.446, 6.805, 7.395], [1.789, 5.105, 7.123], [9.626, 0.204, 2.316], [7.731, 8.551, 9.265], [5.149, 2.066, 4.717], [3.256, 10.619, 3.473], [8.108, 5.852, 8.702], [4.966, 6.351, 9.171], [1.578, 10.035, 10.607], [4.146, 10.112, 0.933], [6.84, 3.53, 3.382], [3.406, 3.627, 5.601], [0.806, 7.613, 9.624], [6.046, 1.815, 7.16], [2.562, 6.637, 0.895], [8.715, 9.56, 6.664], [7.178, 6.636, 6.501], [4.812, 3.839, 7.779], [2.866, 7.619, 8.106], [1.551, 2.23, 4.515], [5.136, 9.074, 4.748], [0.548, 10.176, 4.475], [3.056, 10.362, 8.418], [7.776, 3.219, 8.983], [8.057, 9.021, 3.282], [3.512, 4.362, 1.358], [5.346, 4.003, 10.421], [9.482, 2.863, 0.309], [7.457, 4.235, 5.88], [10.116, 4.241, 8.204], [2.6, 5.148, 9.472], [10.563, 4.492, 5.423], [2.079, 8.413, 5.544], [6.713, 6.808, 3.764], [3.465, 7.685, 3.254], [10.619, 3.172, 2.788], [1.492, 9.012, 2.203], [8.958, 4.962, 3.239]], "Ti": [[1.595, 0.823, 8.091], [5.979, 2.948, 9.033], [1.89, 8.972, 8.993], [0.041, 4.822, 3.618], [2.397, 10.393, 1.375], [3.222, 6.024, 2.569], [4.979, 0.088, 4.448], [2.155, 9.196, 3.952], [7.883, 0.112, 3.091], [8.211, 8.656, 0.195], [3.853, 5.553, 10.735], [4.324, 2.195, 6.511]], "Y": [[3.264, 2.976, 3.371], [3.931, 8.968, 6.719], [10.348, 0.635, 0.241], [5.442, 8.387, 2.402], [0.373, 7.507, 0.908], [7.406, 10.7, 7.996], [10.626, 8.716, 6.204], [7.271, 8.633, 5.425]]}}, "structure_relaxed_by_dft": {"cubic_cell_side_angstrom": 10.802, "positions_angstrom": {"Hf": [[1.419, 3.288, 6.196], [5.689, 0.717, 0.897], [0.705, 5.769, 8.813], [3.67, 5.527, 7.618], [9.006, 5.603, 6.713], [7.281, 2.243, 5.329], [8.761, 4.583, 10.224], [8.614, 3.126, 2.243], [8.767, 6.967, 3.178], [5.664, 4.177, 1.774], [9.613, 2.184, 8.28], [6.573, 7.181, 8.369], [0.09, 1.135, 3.543], [6.06, 5.372, 4.958]], "O": [[4.63, 4.895, 3.523], [6.968, 0.175, 4.895], [7.555, 4.499, 1.029], [5.987, 8.899, 7.371], [9.968, 9.265, 0.188], [3.989, 0.322, 6.038], [10.493, 5.515, 10.574], [8.94, 0.633, 9.335], [0.322, 1.678, 6.885], [7.379, 1.543, 1.733], [1.384, 1.048, 1.899], [0.67, 1.686, 9.351], [5.091, 6.321, 1.37], [9.207, 7.144, 5.173], [8.493, 1.611, 6.793], [2.702, 2.168, 7.521], [8.62, 7.196, 1.149], [8.807, 1.733, 3.993], [0.695, 9.835, 7.91], [10.798, 6.662, 2.981], [5.877, 1.218, 9.747], [4.785, 2.241, 1.822], [7.112, 9.851, 1.015], [5.834, 10.631, 2.795], [1.939, 4.902, 3.47], [4.666, 6.332, 6.102], [10.45, 6.807, 7.431], [1.776, 5.037, 7.154], [9.577, 0.291, 2.205], [7.513, 8.61, 9.396], [5.175, 2.07, 4.726], [3.235, 10.562, 3.476], [8.094, 5.895, 8.733], [4.955, 6.328, 9.161], [1.662, 10.164, 10.52], [4.215, 10.047, 0.917], [6.829, 3.621, 3.445], [3.381, 3.592, 5.594], [0.938, 7.58, 9.669], [6.045, 1.788, 7.165], [2.54, 6.59, 0.928], [8.688, 9.523, 6.743], [7.167, 6.609, 6.501], [4.797, 3.814, 7.77], [2.87, 7.583, 8.026], [1.521, 2.193, 4.502], [5.164, 9.048, 4.708], [0.462, 10.143, 4.396], [3.08, 10.32, 8.341], [7.753, 3.212, 8.974], [8.139, 9.036, 3.353], [3.519, 4.35, 1.38], [5.345, 3.986, 10.431], [9.467, 2.873, 0.313], [7.519, 4.212, 5.903], [10.072, 4.239, 8.218], [2.604, 5.16, 9.481], [10.555, 4.47, 5.442], [2.032, 8.423, 5.498], [6.73, 6.804, 3.762], [3.421, 7.674, 3.255], [10.624, 3.176, 2.776], [1.497, 9.02, 2.088], [8.969, 4.971, 3.241]], "Ti": [[1.59, 0.802, 8.095], [5.958, 2.933, 9.029], [1.935, 8.956, 8.955], [0.038, 4.813, 3.641], [2.441, 10.4, 1.326], [3.193, 5.996, 2.591], [5.01, 0.101, 4.464], [2.079, 9.193, 3.89], [7.845, 0.067, 2.986], [8.292, 8.743, 0.218], [3.85, 5.534, 10.75], [4.325, 2.187, 6.51]], "Y": [[3.237, 2.959, 3.358], [3.921, 8.917, 6.63], [10.418, 0.643, 0.197], [5.367, 8.387, 2.46], [0.353, 7.443, 0.909], [7.356, 10.7, 8.034], [10.603, 8.707, 6.209], [7.274, 8.627, 5.441]]}}, "run_times": ["melt and quench on the learned potential PET-MAD-S 1.6 (with VASP's single points, to correct its pressure), 6 runs (98 atoms): 5,180 to 10,062 s each on 4 vCPUs (AMD EPYC, Intel Xeon).", "r²SCAN+rVV10 relaxation in VASP, 6 runs (98 atoms): 507 to 2,456 s each on 16 vCPUs (AMD EPYC).", "r²SCAN response to a field in VASP, 4 runs (98 atoms): 1,861 to 2,604 s each on 16 vCPUs (AMD EPYC).", "r²SCAN+rVV10 force constants in VASP, 4 runs (98 atoms): 598 to 1,762 s each on 16 vCPUs (Intel Xeon).", "r²SCAN+rVV10 elastic constants in VASP, 6 runs (98 atoms): 936 to 4,528 s each on 16 vCPUs (AMD EPYC, Intel Xeon).", "HSE06 levels in VASP, 4 runs (98 atoms): 244 to 344 s each on 16 vCPUs (AMD EPYC, Intel Xeon).", "r²SCAN optical spectrum in VASP, 4 runs (98 atoms): 552 to 1,391 s each on 16 vCPUs (AMD EPYC, Intel Xeon)."]}